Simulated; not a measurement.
{"formula": "Tl2Pt3SnS6", "space_group": "P-3m1", "property": "Mössbauer parameters", "of": {"nucleus": "119Sn"}, "method": {"name": "r²SCAN", "program": "dft", "known_error": "In our tests its isomer shifts missed 27 measured ones by 0.12 mm/s on average, and its splittings were typically a quarter off, and too large for tin(II)."}, "notes": ["The parameters are for atoms at rest. Velocities are for the γ ray of 23.87 keV. The splitting has the sign of eQVzz, for the excited level's tabulated quadrupole moment Q of −132 mb (Stone, IAEA, INDC(NDS)-0833, 2021).", "The isomer shift is against CaSnO₃ or SnO₂, from the density at the nucleus by a straight line that is fitted to the measured shifts of 27 sites. How well it ranks similar crystals hasn't been tested.", "Spin–orbit coupling is left out, which can move the gradients at and beside Tl, Pt and Sn. In our tests it moved some heavy elements' by next to nothing, and Bi's in Bi₂Se₃ by over half.", "The remaining notes are on the crystal's structure and ground state.", "The gap in r²SCAN is typically 20 to 30% too narrow, by our tests."], "values": {"sites": {"Sn": {"isomer_shift_mm_per_s": 1.61, "quadrupole_splitting_mm_per_s": -0.9, "Vzz_1e21_V_per_m2": 10.9, "asymmetry": 0, "Vzz_axis": "along c"}}}, "structure": {"cell": {"a": 7.273, "c": 6.17}, "sites": [["Tl", "2d", "1/3", "2/3", 0.3702], ["Pt", "3e", 0.5, 0, 0], ["Sn", "1a", 0, 0, 0], ["S", "6i", 0.1803, 0.8197, 0.8029]], "relaxed_in": "r²SCAN", "starting_structure": "a calculated one, made by putting other elements into a structure from the Materials Project or the Crystallography Open Database and relaxing it with the learned potential PET-OMat"}, "ground_state": {"method": "r²SCAN", "program": "dft", "energy_above_hull_meV_per_atom": 0, "magnetic_order": "none"}, "notes_on_the_results": {"notes": ["By Löwdin's projections, Sn's valence shell holds 1.29 s and 1.91 p electrons, of which the p orbital along the axis of Vzz holds 0.59 electrons, and the two across it 0.66 each on average. These counts move charge from anions to cations, so they compare only between sites with like neighbours, and to about 0.03 electron. In our tests an imbalance of under 0.2 electron followed the gradient poorly. In a few test crystals an s electron was worth about +3.6 mm/s of shift, and a p electron −0.4."]}, "run_times": {"this_property": ["r²SCAN single point with electric field gradients (12 atoms, 150 k-points): 8 s on 4 vCPUs (AMD EPYC).", "r²SCAN single point (12 atoms, 150 k-points): 11 s on 4 vCPUs (AMD EPYC).", "Together these used 76 vCPU-seconds."]}}